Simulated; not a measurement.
{"formula": "ScAlCO", "space_group": "P6_3mc", "property": "point defect", "of": {"defect": "C vacancy"}, "method": {"name": "DD-RSH-CAM supercell at one k-point, with the atoms held where r²SCAN left them after a search in PBEsol, and corrected for its size", "program": "VASP 6.6.1, with our DFT code for the band gap and the permittivities, and pydefect 0.10.1 for the correction", "known_error": "Seven anion vacancies' levels were 0.2 eV from measured ones on average."}, "notes": ["Charges from +4 to −2 were calculated, in a supercell of 72 atoms whose images lie 9.7 Å apart. There, at one mean-value k-point, away from Γ, VASP relaxed 14 defect structures with PBEsol, and then, with r²SCAN, the best at each charge that the defect held. A relaxation stops, often at its first step in the second functional, once it is predicted to gain under 4 meV more in the first or 8 meV in the second, and that gain is counted. One that runs out of steps may have up to 50 meV left. The size correction (after Kumagai and Oba) uses a static permittivity of 13 to 22 by axis.", "Each charge's spin was chosen at a k-point that splits degenerate levels, and in PBEsol unless another came close there, so a higher one may be the true one.", "In our tests on nine oxides of Zn, Cd or main-group metals, DD-RSH-CAM's gap was always wider than the measured one, by 0.7 eV on average. So this gap may be too wide, and levels may lie nearer one edge or both than is given.", "The remaining notes are on the crystal's structure and ground state.", "The gap in r²SCAN is typically 20 to 30% too narrow, by our tests."], "caution": "Some of these results are doubtful; see the notes after them.", "structure": {"cell": {"a": 3.245, "c": 10.177}, "sites": [["Sc", "2b", "1/3", "2/3", 0], ["Al", "2a", 0, 0, 0.2167], ["C", "2b", "1/3", "2/3", 0.6381], ["O", "2a", 0, 0, 0.3932]], "relaxed_in": "r²SCAN", "starting_structure": "a calculated one from the Materials Project"}, "values": {"host_band_gap_eV": 2.49, "stable_charges": [2, 1, 0], "transition_levels": [{"charges": "+2/+1", "above_valence_band_eV": 1.97, "below_conduction_band_eV": 0.52}, {"charges": "+1/0", "above_valence_band_eV": null, "below_conduction_band_eV": null}]}, "ground_state": {"method": "r²SCAN", "program": "our DFT code", "energy_above_hull_meV_per_atom": 0, "magnetic_order": "none"}, "notes_on_the_results": {"notes": ["VASP then ran DD-RSH-CAM on five of the defect's structures and on the perfect cell, with the atoms held. Those are the states that were stable in r²SCAN or might become so, and the hybrid hasn't tested any other charge. The valence-band top is the perfect cell's highest level, moved by r²SCAN's step from its k-point to the true top, and the gap of 2.5 eV is DD-RSH-CAM's by our DFT code. DD-RSH-CAM's share of exact exchange falls from 100% at short range to 14% at long range, which is the inverse of the crystal's electronic permittivity, and is half way between at 0.3 Å.", "A carrier that is widely spread in r²SCAN isn't shown to be localised in the hybrid. In so small a cell its exchange with itself and the size correction then make its level too deep, so that isn't settled.", "As the Fermi level rises through the gap, the defect's charge goes from +2 to +1, then 0. (+2/+1) lies 1.97 eV above the valence-band top and 0.52 eV below the conduction-band bottom. (+1/0) isn't settled, and came out 2.28 eV above the valence-band top and 0.21 eV below the conduction-band bottom. No negative state was found to be stable in the gap.", "Counting from the valence-band top, the study from r²SCAN's energies, in HSE06's gap of 2.2 eV, has (+2/+1) at 1.60 eV; (+1/0) not settled. That puts (+2/+1) 0.57 eV below HSE06's conduction-band bottom.", "At a charge of +2, its 3 nearest Al (at first 2.04 Å away) move about 0.15 Å outwards, and its 3 nearest Sc (at first 2.34 Å away) move about 0.15 Å outwards. At a charge of +1, with one unpaired electron and 69% of the atoms' spin on four Sc, its 3 nearest Al (at first 2.04 Å away) move about 0.1 Å outwards, and its 3 nearest Sc (at first 2.34 Å away) move about 0.1 Å outwards. At a charge of 0, with two unpaired electrons and 56% of the atoms' spin on three Sc, its 3 nearest Al (at first 2.04 Å away) move about 0.1 Å outwards, and its 3 nearest Sc (at first 2.34 Å away) move about 0.05 Å outwards."]}, "run_times": {"this_property": ["Our DFT code, r²SCAN DFPT permittivity and Born charges with their ground state (8 atoms, 243 k-points, 576-point k-mesh for the density and further k-points of its own for the field's response): 20 s on 4 vCPUs (AMD EPYC 9R45).", "Our DFT code, RPA@r²SCAN dielectric matrix at one q-point with its ground state (8 atoms, 9 k-points, 833 empty bands, 150 eV screening cutoff): 13 s on 4 vCPUs (AMD EPYC).", "Our DFT code, DD-RSH-CAM single point (8 atoms, 147 k-points): 19 s on 16 vCPUs (AMD EPYC).", "Our DFT code, DD-RSH-CAM's screened stand-in single point with band energies (8 atoms, 147 k-points, bands at 2 k-points): 32 s on 16 vCPUs (AMD EPYC).", "Our DFT code, r²SCAN single point (8 atoms, 147 k-points): 4 s on 4 vCPUs (Intel Xeon 6975P-C).", "Our DFT code, HSE06 single point with band energies (8 atoms, 147 k-points, bands at 2 k-points): 23 s on 16 vCPUs (AMD EPYC).", "Our DFT code, r²SCAN single point with band energies (8 atoms, 243 k-points, bands at 4 k-points): 5 s on 4 vCPUs (AMD EPYC).", "Our DFT code, r²SCAN DFPT Γ-point phonons, permittivity and Born charges with their ground state (8 atoms, 243 k-points, 576-point k-mesh for the density and further k-points of its own for the field's response): 21 s on 16 vCPUs (AMD EPYC).", "pydefect, finite-size charge corrections, 19 runs: 2 to 4 s each on 4 vCPUs (AMD EPYC), summing to 50 s.", "Its runs, timed or not, include those on the perfect crystal, and the semilocal search for the defect's structures."]}}